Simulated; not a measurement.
{"subject": "Diffusion of one Nb adatom on bare monoclinic ZrO₂(-111)", "series": ["Adatoms on bare monoclinic ZrO₂(-111), in which the adatom changes", "Nb adatoms on bare faces of compounds and semiconductors, in which the substrate changes"], "substrate": "The cell has Zr₃₆O₇₂ and one adatom, in 11.97 × 12.18 Å at 114°, and is 24.3 Å high. The slab was cut from the bulk crystal, with 3 trilayers, of which the lowest is held. Its back is bare. Its lattice constants are r²SCAN+rVV10's. The clean slab was relaxed in each semilocal method, also from one random shake, which found nothing lower by over 0.02 eV.", "method": {"r²SCAN+rVV10": "Plane-wave PAW in the DFT code, with a cutoff of 570 eV (the middle of a smooth one), 2 × 2 k-points centred on Γ, Gaussian smearing of 0.01 eV extrapolated to zero, and a dipole correction. Spin is collinear, with a free moment. Each site and saddle is converged to 0.03 eV/Å on DFT's own forces, and each saddle's DFT curvature along its path is negative or nearly zero, unless a doubt says otherwise. Forces had an SCF tolerance of 1e-6 eV an atom, which is looser than the default. Each energy had the default, and the program's search for lower electronic states.", "rev-vdW-DF2": "Converged in the same way in the same cell, with a cutoff of 510 eV. Its points began at r²SCAN+rVV10's, and it had no search of its own for other sites or paths.", "PBEsol": "Converged in the same way in the same cell, with a cutoff of 510 eV. Its points began at r²SCAN+rVV10's, and it had no search of its own for other sites or paths.", "HSE06+D3(BJ)": "Single points on r²SCAN+rVV10's structures, at 510 eV, with the search for lower electronic states. D3 has its published weights, under which its coefficients can jump along a path, so the barriers are HSE06's without it. Only each route's highest saddle was repeated.", "search": "The learned potential PET-MAD-S v1.6.0, corrected to this case's 254 r²SCAN+rVV10 points, proposed the structures. From 30 unlike places it found 24 sites and traced 54 paths between sites. Exchange with the surface's atoms isn't covered. Every energy here is DFT's, but which sites a saddle joins, and the stability of each point in other directions, rest on that corrected potential. Routes that stop at a minimum beneath the surface weren't sought.", "left_out": "The energies have no zero-point or thermal part, and no spin–orbit coupling. The cell is neutral, and the surface has no defects but those named."}, "known_errors": ["Against 87 measured barriers on flat faces, mostly of metals, r²SCAN+rVV10's median error is 26% (0.08 eV), more often too high than too low, which misses our mark of 20%. Between cases that share an adatom or a substrate and differ by over 0.1 eV, it has the right order in 169 of 186 pairs, with a mean error of 47% of the mean difference. The measurements have errors too, and those of different laboratories sometimes differ severalfold. Only 9 of them aren't on metals (Ge(001), Si(001), TiO2(110), graphene), and there the median error is 31% (0.09 eV), or 26% in PBEsol.", "Against 26 measured adsorption energies of metal atoms, nearly all on metals, r²SCAN+rVV10's median error is 26% (0.53 eV; always guessing the measured median gives 15%), and it binds too strongly in 21. That misses our mark of 10%.", "A harder search from other starts, begun on another potential, was made for 19 random cases of this sort (4 slower ones, on the less symmetric faces above all, had not ended, and may do worse). It changed 1 of 18 barriers by over 0.03 eV (+0.12 eV), and 3 more had a value in only one of the searches. Rearranged structures are only met by chance, and it met one over 0.1 eV below the usual search's lowest in 4 of those cases. In one its lowest site was 0.1 eV (3%) lower.", "Thicker or wider slabs of this sort weren't tried with an adatom."], "meanings": "An adsorption energy is from the clean slab and the free atom, and is negative where the atom binds. A barrier for hopping is the highest saddle on the lowest route that was found from the adatom's lowest site to a copy of it, less that site's energy. A structure counts as rearranged, and not as a site, if an atom of the slab has left its place, or if the adatom lies over 2 Å below where it would touch the slab from above (by covalent radii).", "doubts": ["Some of these results are doubtful; see the notes after them."], "energies_eV": {"barrier for hopping, in the easiest direction": {"r²SCAN+rVV10": 1.308, "HSE06": 1.312}, "adsorption energy": {"r²SCAN+rVV10": -3.1, "HSE06+D3(BJ)": -3.171}, "adsorption energy in the rearranged structure": {"r²SCAN+rVV10": -3.709}}, "not_found": ["rev-vdW-DF2 lacks a value where a point relaxed away to another place.", "PBEsol lacks a value where a point relaxed away to another place.", "The barrier for hopping in any other direction isn't given in r²SCAN+rVV10 and HSE06, as r²SCAN+rVV10's lowest route runs below the site from which it starts, by 0.44 eV on the corrected potential, so the atom may be trapped on the way. That route's top lies 1.39 and 1.24 eV above the site."], "agreement_between_methods": ["The barrier for hopping spans 0.004 eV among these 2 methods, or 0% of their mean size.", "The adsorption energy spans 0.071 eV among these 2 methods, or 2% of their mean size.", "They agree on the sign of each energy that more than one of them gives."], "routes_in_r²SCAN+rVV10": {"barrier for hopping, in the easiest direction": "On the corrected potential the route has 13 moves, of 1.6, 1.2, 0.7, 1.1, 0.3, 0.8, 0.5, 1.4, 1.0, 0.6, 2.7, 0.2 and 1.6 Å, and advances by (0.7, 7.4) Å. A move of under 0.3 Å is the surface's own rearrangement, such as a dimer's flip."}, "sites_and_saddles_in_r²SCAN+rVV10": {"lowest site": {"nearest_neighbours_A": "1 O at 2.01, 1 O at 2.11, 1 O at 2.21, 1 Zr at 2.64, 1 Zr at 2.97", "height_over_the_clean_slab's_outermost_atom_A": 0.51, "most_displaced_atom_of_the_slab": "O, by 1.26 Å, with its neighbours 1 Nb at 2.01, 1 Zr at 2.14, 1 Zr at 2.20 Å", "adatom's_Bader_charge_e": 0.81, "adatom's_Hirshfeld_moment_muB": 1.91, "cell's_moment_muB": 3.0, "highest_filled_and_lowest_empty_level_at_the_sampled_k_points_from_the_vacuum_eV": {"r²SCAN+rVV10": [-3.77, -2.99], "HSE06+D3(BJ)": [-3.96, -2.6]}, "atoms_around_the_adatom_A": "Nb 0.00 0.00 0.00; O -1.37 1.44 -0.31; O 1.47 1.44 -0.49; O 1.48 -1.06 -1.26; Zr -0.65 -1.97 -1.64; Zr 0.01 2.57 -1.49; Zr 2.68 0.61 -1.99; Zr -2.94 0.83 -1.73; O 1.01 1.58 -3.01; O -2.58 -1.18 -2.36; O 0.69 -3.55 -1.50; O -1.77 2.38 -2.68; O -1.88 -3.45 -0.89"}, "saddle of the hop in the easiest direction": {"energy_over_the_lowest_site_eV": 1.308, "nearest_neighbours_A": "1 O at 2.11, 1 O at 2.34, 1 Zr at 2.71, 1 Zr at 2.96", "height_over_the_clean_slab's_outermost_atom_A": 0.79, "most_displaced_atom_of_the_slab": "O, by 0.42 Å", "adatom's_Bader_charge_e": 0.57, "adatom's_Hirshfeld_moment_muB": 2.4, "cell's_moment_muB": 3.0, "highest_filled_and_lowest_empty_level_at_the_sampled_k_points_from_the_vacuum_eV": {"r²SCAN+rVV10": [-3.83, -2.65], "HSE06+D3(BJ)": [-3.94, -2.22]}, "adatom's_rough_share_of_the_motion_along_the_path": 0.72, "atoms_around_the_adatom_A": "Nb 0.00 0.00 0.00; O -0.54 -0.52 -1.97; O 0.31 1.74 -1.53; Zr 1.59 -0.01 -2.19; Zr -1.78 1.33 -1.95; O -0.23 -2.89 -0.73; O -2.94 -0.26 -1.26; Zr -1.84 -2.19 -1.72; O 3.50 -0.42 -1.42; O 1.89 -2.01 -2.73"}, "saddle of the hop in another direction, whose barrier isn't given": {"energy_over_the_lowest_site_eV": 1.388, "nearest_neighbours_A": "1 O at 1.97, 1 Zr at 2.91, 1 Zr at 3.19", "height_over_the_clean_slab's_outermost_atom_A": 1.15, "most_displaced_atom_of_the_slab": "O, by 0.26 Å", "adatom's_Bader_charge_e": 0.39, "adatom's_Hirshfeld_moment_muB": 2.58, "cell's_moment_muB": 3.0, "highest_filled_and_lowest_empty_level_at_the_sampled_k_points_from_the_vacuum_eV": {"r²SCAN+rVV10": [-3.97, -2.9], "HSE06+D3(BJ)": [-4.12, -2.24]}, "adatom's_rough_share_of_the_motion_along_the_path": 0.86, "atoms_around_the_adatom_A": "Nb 0.00 0.00 0.00; O 1.10 0.58 -1.52; Zr -1.03 1.07 -2.50; Zr 1.59 -1.51 -2.30; O -0.46 -0.94 -3.08; O -2.56 -1.94 -1.14; O 0.35 -3.04 -1.60; O -2.97 0.51 -2.32; Zr 2.20 2.59 -2.04; O 0.28 2.57 -3.23; Zr -1.52 -2.87 -2.58"}, "rearranged structure": {"energy_over_the_lowest_site_eV": -0.61, "nearest_neighbours_A": "1 O at 1.89, 1 O at 2.02, 1 Zr at 2.75, 1 Zr at 3.06, 1 O at 3.25, 1 Zr at 3.29", "height_over_the_clean_slab's_outermost_atom_A": 0.73, "most_displaced_atom_of_the_slab": "O, by 1.70 Å, with its neighbours 1 Nb at 1.89, 1 Zr at 2.01 Å", "adatom's_Bader_charge_e": 0.73, "adatom's_Hirshfeld_moment_muB": 0.69, "cell's_moment_muB": 1.0, "highest_filled_and_lowest_empty_level_at_the_sampled_k_points_from_the_vacuum_eV": {"r²SCAN+rVV10": [-4.13, -3.18]}, "atoms_around_the_adatom_A": "Nb 0.00 0.00 0.00; O -1.88 0.14 -0.08; O 1.78 0.67 -0.69; Zr 0.50 1.99 -1.82; Zr -0.05 -2.41 -1.88; O 1.96 -1.72 -1.93; Zr -2.64 0.25 -1.94; O -1.36 1.75 -2.82; O -2.06 -1.71 -2.57; O 1.55 1.01 -3.27; Zr 3.13 -0.05 -2.23; O -0.63 3.74 -1.25"}}, "clean_surface": {"band_edges_on_a_Γ_centred_2x2_mesh_from_the_vacuum_eV": {"r²SCAN+rVV10": [-6.85, -2.73], "HSE06+D3(BJ)": [-7.54, -2.34]}, "the_same_at_the_k_points_of_the_adatom's_runs,_which_can_miss_the_edges": {"r²SCAN+rVV10": [-6.85, -2.73], "HSE06+D3(BJ)": [-7.54, -2.34]}}, "free_atom": {"moment_muB": {"r²SCAN+rVV10": 5.0, "rev-vdW-DF2": 5.0, "PBEsol": 5.0, "HSE06+D3(BJ)": 5.0}, "has_fractional_occupations_in": ["rev-vdW-DF2", "PBEsol"]}, "notes_on_the_results": {"doubts": ["The search in r²SCAN+rVV10 ended with a site or path that DFT hadn't converged and that might change a barrier.", "The search met a structure in which the atom has gone beneath the surface, or displaced or reacted with its atoms, and which is 0.61 eV lower in r²SCAN+rVV10. So any barriers are those of a metastable adatom, and the barrier to that structure, which wasn't calculated, may be lower.", "In r²SCAN+rVV10 a path between sites that is lower than the hop leads down into a rearranged structure, on the corrected potential. It wasn't counted as a hop, so the atom may well sink or react before it hops, and no rates are given.", "In rev-vdW-DF2 and PBEsol the spin differs between a site and its saddle. The barrier assumes that it changes freely, and a crossing of the two states elsewhere on the path could lie higher.", "The methods give the adatom unlike spins at its lowest site, with 1.9 μB in r²SCAN+rVV10, 0.7 μB in rev-vdW-DF2, 0.7 μB in PBEsol and 2.0 μB in HSE06+D3(BJ)."]}, "run_times": ["r²SCAN+rVV10 relaxation of a clean slab (108 atoms): 218 s on 16 vCPUs (AMD EPYC).", "search for sites and paths on the learned potential PET-MAD-S v1.6.0 (109 atoms): 2,059 s on 16 vCPUs (AMD EPYC).", "r²SCAN+rVV10 single points that steer the search in the DFT code, 33 runs (109 atoms): 306 to 1,721 s each on 16 vCPUs (AMD EPYC, Intel Xeon).", "search for sites and paths on the learned potential PET-MAD-S v1.6.0, corrected to the DFT points so far, 10 runs (109 atoms): 9,514 to 15,694 s each on 16 vCPUs (AMD EPYC, Intel Xeon).", "r²SCAN+rVV10 points that settle a minimum, and its search for lower states, in the DFT code, 2 runs (109 atoms): 1,237 to 2,849 s each on 16 vCPUs (Intel Xeon).", "r²SCAN+rVV10 points that settle a saddle, and its search for lower states, in the DFT code, 4 runs (109 atoms): 1,310 to 3,146 s each on 16 vCPUs (AMD EPYC, Intel Xeon).", "r²SCAN+rVV10 points that settle a saddle, and its search for lower states, in the DFT code, 14 runs (109 atoms): 67 to 638 s each on one H100.", "r²SCAN+rVV10 single points that steer the search in the DFT code, 18 runs (109 atoms): 18 to 48 s each on one H100.", "r²SCAN+rVV10 points that settle a minimum, and its search for lower states, in the DFT code, 2 runs (109 atoms): 90 to 98 s each on one H100.", "r²SCAN+rVV10 single point of a clean slab, with the search for lower states, in the DFT code (108 atoms): 150 s on 16 vCPUs (AMD EPYC).", "r²SCAN+rVV10 states of a free atom in the DFT code (1 atoms): 95 s on 8 vCPUs (AMD EPYC).", "r²SCAN+rVV10 single point of a clean slab, for its band edges, in the DFT code (108 atoms): 8 s on one H200.", "r²SCAN+rVV10 single points for the adatom's vibrations in the DFT code, 3 runs (109 atoms): 32 to 61 s each on one H100.", "rev-vdW-DF2 relaxation of a clean slab, 2 runs (108 atoms): 67 to 206 s each on 16 vCPUs (AMD EPYC).", "rev-vdW-DF2 single point of a clean slab, with the search for lower states, in the DFT code (108 atoms): 173 s on 16 vCPUs (AMD EPYC).", "rev-vdW-DF2 states of a free atom in the DFT code (1 atoms): 48 s on 8 vCPUs (AMD EPYC).", "rev-vdW-DF2 points that settle a minimum, and its search for lower states, in the DFT code (109 atoms): 81 s on one H100.", "rev-vdW-DF2 points that settle a saddle, and its search for lower states, in the DFT code, 2 runs (109 atoms): 52 to 57 s each on one H100.", "PBEsol relaxation of a clean slab, 2 runs (108 atoms): 64 to 181 s each on 16 vCPUs (AMD EPYC).", "PBEsol single point of a clean slab, with the search for lower states, in the DFT code (108 atoms): 227 s on 16 vCPUs (Intel Xeon).", "PBEsol states of a free atom in the DFT code (1 atoms): 17 s on 8 vCPUs (AMD EPYC).", "PBEsol points that settle a minimum, and its search for lower states, in the DFT code (109 atoms): 106 s on one H100.", "PBEsol points that settle a saddle, and its search for lower states, in the DFT code, 2 runs (109 atoms): 61 to 73 s each on one H100.", "HSE06+D3(BJ) single point of a clean slab, with the search for lower states, in the DFT code (108 atoms): 49 s on one H200.", "HSE06+D3(BJ) states of a free atom in the DFT code (1 atoms): 251 s on 8 vCPUs (AMD EPYC).", "HSE06+D3(BJ) single point of a clean slab, for its band edges, in the DFT code (108 atoms): 12 s on one H200.", "HSE06+D3(BJ) single points, with the search for lower states, in the DFT code (109 atoms): 243 s on one H100."]}